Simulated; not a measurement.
{"step": "RhF6* + B* → RhF5* + BF*", "covered_by": "B*, 24 in the cell, or 23.8 a nm²", "face": "Rh(111)", "about": "Part of a network of reactions for the thermal atomic layer deposition of Rh on itself. The slab was cut from the crystal at rev-vdW-DF2's lattice (a = 3.811 Å), and is 6.6 Å thick, with its lowest 50% of atoms held. In rev-vdW-DF2's tests of this slab with Cl, CO and an adatom, a finer k-mesh than the energies' moved an energy of adsorption by up to 0.01 eV (0.6%), a wider cell (where the site was the same) by 0.04 eV (2.1%), and more held layers by 0.06 eV (3.0%), where the percentages are of those energies' mean size. The clean slab has no moment in rev-vdW-DF2, but r²SCAN+rVV10 has a magnetic state that is 3 meV an atom lower, which isn't used.", "method": "Plane-wave PAW DFT in our DFT code. rev-vdW-DF2 made the structures and vibrations, from starts that learned potentials proposed, and r²SCAN+rVV10, optB88-vdW and RPBE are single points on those structures. optB88-vdW is close kin to rev-vdW-DF2, so their agreement shows little. RPBE has no dispersion, so it binds large fragments too weakly, to the slab and to each other. A star marks what is adsorbed. Energies are electronic, with no zero-point energy unless they say so. PET-MAD ran with D3 dispersion. The slab is Rh64, with its lowest 32 atoms held, in a cell of 1.01 nm² by 27.5 Å, with a dipole correction. Its k-mesh is 2×2 shifted for structures and 3×3 shifted for energies, which are extrapolated from a Gaussian smearing of 0.2 eV. Each energy had a search for lower electronic states. rev-vdW-DF2's also tested for a magnet, and the other methods have spin only where it found one. In a bond or a structure the slab's atoms are marked (s) and the layer's (l), and z is from the slab's highest atom under the layer alone. Atoms count as bonded within 1.22 times the sum of their covalent radii plus 0.1 Å, and hollows of different stacking aren't told apart. Wavenumbers are with the slab held still, so by the reduced mass the stretch of a bond to one of its atoms is too low, by up to about half where that atom is much the lighter. The layer is held still too, so the stretch of a heavy atom's bond to one of its light atoms can be several times too low. The layer serves as the surface. Its atoms stay near their places in the lowest arrangement found in which all touch the slab, and none of the slab's moves by over about 1.8 Å. Each energy is taken against that layer alone. Whatever the equation names is added to the whole layer. Whether such a layer would form, or last at a process's temperature, isn't tested here. Each reactant and product is at its lowest found, in a cell of its own with the whole layer. But RhF6* was sought by landing the free molecule, so a lower form may lie behind a barrier. A path may pass through such a form, and the values still count from the given one.", "the_layer_alone_in_rev-vdW-DF2": {"copies_by_their_bonds": {"B to 3 Rh": 8, "B to 6 Rh": 6, "B to 4 Rh": 4, "B to 2 Rh": 3, "B to 5 Rh": 2, "B to 1 Rh": 1}, "contacts_of_bonding_length_between_copies": {"B–B": 23}, "copies_under_a_slab_atom": 8, "it_rebuilds_the_face": "It moves atoms of the slab by up to about 1.7 Å."}, "search": "The learned potential PET-MAD began 36 scans and 80 guesses with the bonds half made, and refined the lowest. DFT tried 1 of its lowest paths, and a lower one may exist. Moves between sites are taken to be faster than the step.", "known_errors": ["Against 15 barriers of small molecules on Ru, Rh, Ir and NiAl, derived from measurements (three are those of functionals that match molecular beams, one of them RPBE), the mean absolute error was 0.41 eV (46% of the mean size) in rev-vdW-DF2, 0.50 (55%) in r²SCAN+rVV10, 0.35 (39%) in optB88-vdW and 0.16 (18%) in RPBE. On average rev-vdW-DF2 put the 7 from the gas 0.56 eV (77%) too low, the 5 splittings on the surface 0.29 eV (31%) too low and the 3 recombinations 0.28 eV (22%) too high. In rev-vdW-DF2, 29 differences between them of over 0.2 eV (0.87 on average) were 58% off, and 86% had the right sign. So rev-vdW-DF2 missed our pass mark (0.2 eV and 25%, with differences under 50% off and 85% right in sign). RPBE met it. Trends between faces are barely tested. No measured case had a halogen, a precursor or a large ligand, or was on Mo or a silicide.", "In all 26 whole reactions that were checked against tabulated enthalpies (of metal halides, carbonyls and RuO₄), all four methods put the way from the gaseous precursor to the film too far uphill, by a mean 1.6 to 1.9 eV a molecule (47% to 57% of the mean size). Their spread doesn't show this error, and how it's shared among the steps is unknown.", "That check is of clean faces. Among spectators only two values were checked, water's binding among O on Ru and CO's barrier to burning among O on Rh (with 0.44 of a layer, against the measured 0.5), and the mean absolute error was 0.18 eV (20% of the mean size) in rev-vdW-DF2, 0.33 (37%) in r²SCAN+rVV10, 0.18 (21%) in optB88-vdW and 0.27 (30%) in RPBE. These are too few for a pass.", "A lower arrangement may exist. A fragment that is no step's reactant has seldom had such a start.", "Of 161 random states and tops on covered faces, a search twice as long from another seed found one lower by over 0.1 eV for 29 (18%), by 1.12 eV at most, and only a higher one for 25. It found one for 1 of the 2 that had none.", "In 14 random cases with no spin in the narrower cells, VASP's r²SCAN+rVV10 gave the saddles' heights over their two ends within 0.008 eV of this program's on average (1.0% of their mean size), and 0.04 eV at worst."], "outcome": "On the lowest proposed path DFT couldn't converge this step's saddle, so the barrier is only an estimate, which may be too high or too low. The top is no stationary point: DFT relaxed it with its reacting coordinates held where PET-MAD's path was highest, and with springs on any other bond within the adsorbate that was about to part. ", "top_above_the_reactants_eV": {"clean": {"rev-vdW-DF2": 0.5, "r²SCAN+rVV10": 0.47, "optB88-vdW": 0.49, "RPBE": 0.68}}, "in_rev-vdW-DF2": {"apart": {"RhF6*": "F to 1 B (×3)", "B*": "B to 1 B and 5 Rh"}, "at_the_top": {"bonds_to_the_slab_Å": {"F3–B(l)": [1.61], "F5–B(l)": [1.4], "F6–B(l)": [1.4], "B8–Rh(s)": [2.01, 2.1, 2.11]}, "own_bonds_Å": {"Rh1–F2": 1.87, "Rh1–F4": 1.86, "Rh1–F5": 2.27, "Rh1–F6": 2.27, "Rh1–F7": 1.86, "F3–B8": 1.65}, "bader_charge_e": -1.65, "bader_charges_e": {"Rh1": 1.51, "F2": -0.51, "F3": -0.83, "F4": -0.5, "F5": -0.79, "F6": -0.78, "F7": -0.46, "B8": 0.71}, "work_function_eV": {"the_layer_alone": 5.28, "with_it": 7.16}, "wavenumbers_cm-1": "160i 21 44 69 97 117 122 142 167 191 211 223 226 271 294 325 381 493 572 601 614 622 630 642"}}, "notes": ["The equation's B* is a further atom on the whole layer, which is often bound more weakly than the layer's own, and its coverage isn't the layer's. Handing the same piece to the layer's own atoms is another step, the plain splitting.", "RhF6* is taken as it lands from the gas, with no full bond from its Rh to the slab. A form with one may be much lower, and may be the one in which it lands on another face.", "Past the top further bonds part, to give RhF4* + BF* + F*, so the path doesn't end at the equation's products."], "doubts": ["Some of these results are doubtful; see the notes after them."], "notes_on_the_results": {"doubts": ["RhF6* moves distant atoms of the slab or the layer by up to 1.38 Å, so its energy may include a change of the face itself.", "In rev-vdW-DF2 1 of 3 starts of RhF6* didn't stay as they were. The lowest of those became RhF5* + F*, 0.89 eV above the given state, which may be short-lived.", "RhF6* on the clean face has a moment, but r²SCAN+rVV10 would make the whole slab a magnet. So that method ran without spin, and its energy includes rev-vdW-DF2's change with spin, of -0.07 eV.", "B* moves distant atoms of the slab or the layer by up to 1.1 Å, so its energy may include a change of the face itself.", "The top moves distant atoms of the slab or the layer by up to 1.5 Å, so its energy may include a change of the face itself.", "The clean face's top has a moment, but r²SCAN+rVV10 would make the whole slab a magnet. So that method ran without spin, and its energy includes rev-vdW-DF2's change with spin, of -0.04 eV."]}, "run_times": ["a search for a fragment's layers with the learned potential PET-MAD (88 atoms): 3,239 s on 16 vCPUs (AMD EPYC).", "anneals by molecular dynamics, and relaxations with a learned potential, and not DFT (88 atoms): 125 s on one shared H100.", "relaxations with a learned potential, and not DFT (88 atoms): 2 s on one shared H100.", "rev-vdW-DF2 relaxation of a slab in our DFT code, 5 runs (88 atoms): 79 to 434 s each on 16 vCPUs (AMD EPYC, Intel Xeon).", "rev-vdW-DF2 single point on a slab in our DFT code, with a search for lower electronic states, 6 runs (88 to 96 atoms): 38 to 1,204 s each on 16 vCPUs (AMD EPYC, Intel Xeon).", "a search for a fragment's poses with the learned potential PET-MAD (95 atoms): 1,701 s on 16 vCPUs (AMD EPYC).", "a search for a step's saddles with the learned potential PET-MAD (96 atoms): 5,539 s on 16 vCPUs (Intel Xeon).", "rev-vdW-DF2 search for a saddle and its ends in our DFT code, with the learned potential PET-MAD choosing the steps (96 atoms): 6,727 s on 16 vCPUs (AMD EPYC).", "r²SCAN+rVV10 single point on a slab in our DFT code, with a search for lower electronic states, 3 runs (88 to 96 atoms): 183 to 495 s each on 16 vCPUs (AMD EPYC, Intel Xeon).", "optB88-vdW single point on a slab in our DFT code, with a search for lower electronic states, 3 runs (88 to 96 atoms): 51 to 95 s each on 16 vCPUs (AMD EPYC, Intel Xeon).", "RPBE single point on a slab in our DFT code, with a search for lower electronic states, 3 runs (88 to 96 atoms): 109 to 174 s each on 16 vCPUs (Intel Xeon).", "rev-vdW-DF2 force constants of an adsorbate by finite differences in our DFT code, 2 runs (96 atoms): 369 to 513 s each on 16 vCPUs (AMD EPYC)."]}